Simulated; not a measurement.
{"formula": "Sr3Al2As4", "space_group": "C2/c", "property": "point defect", "of": {"defect": "As vacancy", "site": ["As", "8f", 0.159, 0.0822, 0.5741]}, "method": {"name": "r²SCAN+rVV10 supercell at one k-point, searched from several starting structures in PBEsol, corrected for its size, and set against HSE06's band edges", "program": "VASP 6.6.1, with our DFT code for the band edges and the permittivity, and pydefect 0.10.1 for the correction", "known_error": "Seven anion vacancies' levels were 0.6 eV from measured ones on average; formation energies were 0.5 eV off for Schottky and Frenkel pairs, nearly all in halides, and a like calculation of neutral oxygen vacancies was 0.8 eV off."}, "notes": ["Charges from +3 to −1 were calculated, in a supercell of 54 atoms whose images lie 10.4 Å apart. There, at one mean-value k-point, away from Γ, VASP relaxed 14 defect structures with PBEsol, and then, with r²SCAN+rVV10, the best at each charge that the defect held. A relaxation stops, often at its first step in the second functional, once it is predicted to gain under 4 meV more in the first or 8 meV in the second, and that gain is counted. One that runs out of steps may have up to 50 meV left. The size correction (after Kumagai and Oba) uses a static permittivity of 13.6 to 17.4 by axis. Of two sites it is on the one that is lowest at a charge of +3, by 0.57 eV in PBEsol. Its other charges were started only there, and on another site its levels may differ.", "The remaining notes are on the crystal's structure and ground state.", "The gap in r²SCAN+rVV10 is typically 20 to 30% too narrow, by our tests."], "caution": "Some of these results are doubtful; see the notes after them.", "structure": {"cell": {"a": 13.5, "b": 10.442, "c": 6.806, "beta": 90.48}, "sites": [["Sr", "4e", 0, 0.0982, 0.25], ["Sr", "8f", 0.1221, 0.3704, 0.5381], ["Al", "8f", 0.205, 0.1234, 0.9189], ["As", "8f", 0.116, 0.3245, 0.0245], ["As", "8f", 0.159, 0.0822, 0.5741]], "relaxed_in": "r²SCAN+rVV10", "starting_structure": "a calculated one from the Materials Project"}, "values": {"host_band_gap_eV": 1.78, "stable_charges": [2, 1, 0, -1], "further_charges_may_be_stable": true, "transition_levels": [{"charges": "+2/+1", "above_valence_band_eV": 0.14, "below_conduction_band_eV": 1.64}, {"charges": "+1/0", "above_valence_band_eV": 1.08, "below_conduction_band_eV": 0.7}, {"charges": "0/-1", "above_valence_band_eV": 1.35, "below_conduction_band_eV": 0.42}], "formation_energy_with_fermi_level_at_valence_band_top_eV": {"+3": 0.77, "+2": 0.74, "+1": 0.88, "0": 1.96, "-1": 3.31}, "formation_energy_with_fermi_level_in_mid_gap_eV": 1.77, "growth_for_these_energies": {"favours_the_defect": "most", "chemical_potentials_from_elements_at_0_K_eV": {"As": -1.59}, "in_equilibrium_with": ["elemental Al", "solid Sr₃AlAs₃ from the Materials Project"]}, "opposite_growth": {"chemical_potentials_from_elements_at_0_K_eV": {"As": -0.12}, "in_equilibrium_with": ["solid AlAs from the Materials Project", "solid SrAs₃ from the Materials Project"], "adds_to_formation_energy_eV": 1.47}, "unpaired_electrons": {"+2": 1, "+1": 0, "0": 1, "-1": 0}, "capture_of_a_carrier": {"charge_before": 0, "captures": "hole", "zero_phonon_line_eV": 1.08, "relaxation_energy_eV": 0.34, "mean_phonon_energy_meV": 25, "huang_rhys_factor": 14.0, "classical_barrier_to_nonradiative_capture_eV": 0.39, "emission_peak_if_radiative_eV": 0.73, "emission_width_at_300_K_eV": 0.33}}, "ground_state": {"method": "r²SCAN+rVV10", "program": "our DFT code", "energy_above_hull_meV_per_atom": 0, "magnetic_order": "none"}, "notes_on_the_results": {"notes": ["Aligned by the mean electrostatic potential, HSE06's valence-band top lies 0.19 eV below r²SCAN+rVV10's, and its conduction-band bottom 0.12 eV above r²SCAN+rVV10's, whose gap is 1.46 eV with the supercell's settings. Unless it is said below, a deep level stays put while those edges move, so its depth changes by that edge's shift.", "At a charge of +2, with one unpaired electron and 30% of the atoms' spin on one As and one Al, its 2 nearest Al (at first 2.47 Å away) move about 0.2 Å outwards. At a charge of +1, its 2 nearest Al (at first 2.47 Å away) move about 0.2 Å inwards. At a charge of 0, with one unpaired electron and 42% of the atoms' spin on two Al, its 2 nearest Al (at first 2.47 Å away) move about 0.2 Å inwards. At a charge of −1, its 2 nearest Al (at first 2.47 Å away) move about 0.2 Å inwards.", "At a charge of 0 the defect can capture a hole from the valence-band top, which frees 1.08 eV. The atoms then move, by 4.7 amu^½ Å in mass-weighted distance, and give 0.34 eV to phonons, so the emission peaks at 0.73 eV. Of that relaxation, 0.10 eV is the correction for the cell's size, mostly for the ions' polarisation beyond it. The motion and its forces are only those within the cell. By the forces that set off that motion, the phonons' mean energy is 25 meV, and so the Huang–Rhys factor is 14. That makes the band 0.22 eV wide at half its height in the cold, and 0.33 eV at 300 K. The two states' parabolas cross 0.39 eV up, which is the classical barrier to capture without light. Any error in HSE06's gap passes into these energies. Stiff modes rule the phonons' mean energy, so the Huang–Rhys factor is a lower bound. In our tests in GaN, this method's emission peaks were 0.15 to 0.9 eV too low.", "That near the valence-band top, and at so high a charge, (+2/+1) may not lie in the gap at all, given the error of the correction for the cell's size.", "With the Fermi level at the conduction-band bottom, Al on As's site and a distant vacancy of Al together cost 0.7 eV less, so there this vacancy may turn into such a pair.", "At a charge of +3, where it isn't stable, the last carriers may be the band's own, which only so small a cell holds near the defect. The level (+2/+1) lies inside r²SCAN's own valence band, and would leave the gap if it moved with that edge to HSE06's."]}, "run_times": {"this_property": ["Our DFT code, r²SCAN single point (18 atoms, 24 k-points): 7 s on 4 vCPUs (AMD EPYC).", "Our DFT code, r²SCAN single point (18 atoms, 90 k-points): 14 s on 16 vCPUs (AMD EPYC).", "Our DFT code, r²SCAN single point with band energies (18 atoms, 24 k-points, bands at 64 k-points): 16 s on 16 vCPUs (AMD EPYC).", "Our DFT code, r²SCAN single point with band energies, 2 runs (18 atoms): 12 s (24 k-points, bands at 5 k-points) and 27 s (50 k-points, bands at 4 k-points) on 4 vCPUs (AMD EPYC).", "Our DFT code, HSE06 single point with band energies (18 atoms, 36 k-points, bands at 1 k-point): 2.2 min on 32 vCPUs (AMD EPYC).", "Our DFT code, r²SCAN DFPT Γ-point phonons, permittivity and Born charges with their ground state (18 atoms, 30 k-points, further k-points of its own for the field's response): 7.4 min on 16 vCPUs (Intel Xeon).", "pydefect, finite-size charge corrections, 17 runs: 2 to 3 s each on 4 vCPUs, summing to 37 s.", "Its runs, timed or not, include those on the perfect crystal, and any on an element, but not those behind its hull of competing phases."]}}